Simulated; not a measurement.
{"formula": "BaGaGeH", "space_group": "P3m1", "property": "orbital make-up of the electronic states", "method": {"name": "r²SCAN, with Löwdin's projections of the states", "program": "our DFT code", "known_error": "In our tests on 61 crystals, our DFT code and VASP agreed within 0.05 eV on a centre and 1 point on a share nine times in ten, but another choice of orbitals often changes a share by 10 to 60% of itself, and typically moves a centre by 0.1 eV, or by 0.3 for an early metal's d and 0.7 for a metal's p."}, "notes": ["Our DFT code projects the states on free atoms' orbitals, made orthogonal by Löwdin's method, and our own script averages over energy, so counts and shares are approximate.", "A shell's centre is the mean energy of the middle 80% of its filled states, over all its element's atoms, and its marks are the means around their 10% and 90% points. Its count includes its share of the bonds, so a formally empty shell has one too.", "Energies are from the valence-band top, and states are counted down to −12 eV, or −17 for Ba 5p, Ga 4s, Ga 4p, Ge 4s and Ge 4p. A shell may have gaps between its marks, so its centre is a mean and needn't be a level. Weight in a distant band can pull a mark far out, and the centre too.", "The shares of the highest filled and the lowest empty state are means over any states that are degenerate with them. Those within 0.3 eV can differ, since a flatter band nearby can outweigh that state.", "The rest of the states lies in shells that aren't named, such as most elements' outer s, or in no orbital, as between the atoms. Most metals' empty p shells aren't projected on, so their neighbours' counts and shares take in part of that weight.", "The empty d shell of Ba is projected on for the shares, and not for the counts.", "The d shell of Ba is wide enough to take in part of the neighbours' states, so its weight in the filled states can be too high.", "These states are calculated without spin–orbit coupling, which would split Ba 5p."], "structure": {"cell": {"a": 4.326, "c": 5.252}, "sites": [["Ba", "1a", 0, 0, 0], ["Ga", "1b", "1/3", "2/3", 0.4523], ["Ge", "1c", "2/3", "1/3", 0.5525], ["H", "1b", "1/3", "2/3", 0.1246]], "relaxed_in": "r²SCAN", "starting_structure": "a calculated one from the Materials Project"}, "values": {"filled_shells": {"Ba 5p": {"electrons_per_atom": 6.0, "centre_eV": -13.28, "lower_mark_eV": -13.6, "upper_mark_eV": -12.1}, "Ga 4s": {"electrons_per_atom": 1.1, "centre_eV": -6.87, "lower_mark_eV": -9.6, "upper_mark_eV": -2.6}, "Ga 4p": {"electrons_per_atom": 2.2, "centre_eV": -3.59, "lower_mark_eV": -9.4, "upper_mark_eV": -0.9}, "Ge 4s": {"electrons_per_atom": 1.4, "centre_eV": -7.96, "lower_mark_eV": -9.7, "upper_mark_eV": -4.5}, "Ge 4p": {"electrons_per_atom": 3.4, "centre_eV": -1.72, "lower_mark_eV": -5.9, "upper_mark_eV": -0.6}, "H 1s": {"electrons_per_atom": 1.2, "centre_eV": -4.32, "lower_mark_eV": -6.9, "upper_mark_eV": -1.1}}, "shares_within_0.3_eV_of_the_valence_band_top_percent": {"Ge 4p": 57, "Ga 4p": 17, "H 1s": 11, "Ba 5d": 9, "Ga 4s": 1, "the rest": 5}, "shares_within_0.3_eV_of_the_conduction_band_bottom_percent": {"Ba 5d": 26, "Ga 4s": 22, "Ge 4s": 19, "Ga 4p": 19, "Ge 4p": 9, "H 1s": 2, "the rest": 4}, "shares_of_the_highest_filled_state_percent": {"Ge 4p": 64, "Ga 4p": 34, "Ba 5d": 1, "the rest": 2}, "shares_of_the_lowest_empty_state_percent": {"Ga 4s": 47, "Ge 4s": 37, "Ba 5d": 7, "Ga 4p": 5, "H 1s": 1, "the rest": 4}}, "ground_state": {"method": "r²SCAN", "program": "our DFT code", "energy_above_hull_meV_per_atom": 0, "magnetic_order": "none"}, "notes_on_the_results": {"notes": ["The highest energy at which Ba 5p holds most of the states is −12.94 eV, and the next band begins 2.75 eV above that.", "The remaining notes are on the crystal's structure and ground state.", "At its size, the gap in r²SCAN is typically 20 to 40% too narrow, by our tests, and can be under half the real one."]}, "run_times": {"this_property": ["Our DFT code, r²SCAN single point with density of states, 2 runs (4 atoms, 384 k-points, 2,475-point k-mesh for the density of states): 19 to 21 s each on 4 vCPUs (AMD EPYC).", "Of these, the runs added for the analysis of the shells (methods run: r²SCAN) used 76 vCPU-seconds.", "Of these, the runs added for the analysis of the band edges (methods run: r²SCAN) used 84 vCPU-seconds.", "A calculation may also rest on runs that weren't added for it."]}}